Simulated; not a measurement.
{"formula": "Li13In3", "space_group": "Fd-3m", "property": "optical response and colour of a metal", "method": {"name": "r²SCAN", "program": "dft", "known_error": "In our tests on 21 metals, its reflectance near 633 nm missed the measured one by 4 percentage points in the median, but by 19 to 28 in copper, TiN and AuAl₂, and in an earlier test by 38 in VN."}, "notes": ["The spectrum is that of independent particles, without local fields or spin–orbit coupling. The free electrons' damping isn't calculated, but taken as 0.1 eV. The transitions between bands are smeared by 0.1 eV, and their lifetimes, which would smooth peaks and dips, are left out.", "A reflectance is a flat surface's at normal incidence, and the colour is that of its mirror reflection in daylight. They and ε are means over polarisations. The film is free-standing and has that mean ε, and the sunlight is AM1.5G. The sphere is far smaller than the wavelength, and a value for a range is a mean over photon energy. The dip is the lowest clear local minimum from 390 to 750 nm, and its place is only rough.", "The lowest plasmon is taken as the first energy at which ε₁ rises through zero with an ε₂ under 2, or under 5 if that zero is sharp. The strongest peak of energy loss can lie far higher. Over 8 eV ε₁ often grazes zero, so the plasmon can be many eV wide, and another zero could have counted. Its energy hasn't been tested against measurement."], "values": {"unscreened_plasma_energy_of_free_electrons_eV": 2.33, "lowest_plasmon_eV": 10.3, "interband_onset_eV": null, "reflectance_percent": {"450 nm": 53, "550 nm": 65, "633 nm": 83, "650 nm": 84}, "permittivity_at_633_nm": {"ε1": -13, "ε2": 4.9}, "dip_in_reflectance": {"wavelength_nm": 420, "reflectance_percent": 35}, "interband_ε2": {"0.5 eV": 121, "0.75 eV": 123, "1 eV": 60, "1.25 eV": 31, "1.5 eV": 16, "2 eV": 4.5, "3 eV": 6.3, "5 eV": 2.4}, "plasmonic_quality_−ε1/ε2_at_633_nm": 2.6, "colour_CIELAB": {"L*": 86, "a*": 7, "b*": 16, "C*": 18}, "sunlight_absorbed_by_an_opaque_piece_percent": 26, "daylight_through_a_10_nm_film_percent": 54, "absorption_of_a_small_sphere_in_water_um2_per_um3": {"400 to 700 nm": 37, "700 to 1350 nm": 2.6}, "mean_interband_ε2_from_800_to_2500_nm": 69}, "structure": {"origin_choice": 2, "cell": {"a": 13.284}, "sites": [["Li", "8a", 0.125, 0.125, 0.125], ["Li", "16d", 0.5, 0.5, 0.5], ["Li", "32e", 0.2442, 0.2442, 0.2442], ["Li", "48f", 0.3778, 0.125, 0.125], ["In", "8b", 0.375, 0.375, 0.375], ["In", "16c", 0, 0, 0]], "relaxed_in": "r²SCAN", "starting_structure": "a calculated one from the Materials Project"}, "ground_state": {"method": "r²SCAN", "program": "dft", "energy_above_hull_meV_per_atom": 0, "magnetic_order": "none"}, "notes_on_the_results": {"notes": ["The mean ε₁ first rises through zero at 0.19 eV, but with an ε₂ of 84 that is too damped to count as a plasmon. The lowest zero that is sharp, or has little loss, is the plasmon at 10.30 eV.", "Up to 8 eV, the mean ε₂ of the transitions between bands has local peaks of 138 at 0.6 eV and 8.9 at 3.2 eV. It is already over 1 at 0.3 eV, the lowest energy that is looked at, so no onset is given. A clear window, in which it stays under 1 just above the plasmon, is looked for only where the plasmon lies under 5 eV.", "Between 0.5 and 5 eV, a small sphere of it in water absorbs with its most prominent peak at 2.82 eV, where its cross-section for each volume is 66 μm² per μm³ and ε is −2.9 + 4.5i. By 5 eV that cross-section has risen further, to 209. The sphere's plasmon needs ε₁ near −3.5 and a small ε₂."]}, "run_times": {"this_property": ["r²SCAN single point with independent-particle optics (32 atoms, 5×5×5 k-mesh, 170 empty bands): 5.8 min on 16 vCPUs (AMD EPYC)."]}}